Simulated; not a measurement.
{"formula": "GeSi3", "space_group": "P-4m2", "property": "lattice thermal conductivity", "of": {"temperature_K": 600}, "method": {"name": "the phonons' Boltzmann equation with three-phonon, four-phonon and isotope scattering, and wave-like tunnelling between branches, on forces from r²SCAN", "program": "The DFT code, phono3py 4.13 and FourPhonon 1.3, with our own scripts for the force constants", "known_error": "In our test of r²SCAN near 300 K on 44 crystals that are bonded in three dimensions, it lay typically 13% above single crystals' measured values and 50% above polycrystals', and one in ten was off by a factor of 2."}, "notes": ["The conductivity is the ordered model's. Scattering by disorder is left out, so the disordered alloy's may be several times lower, above all where it mixes unlike masses.", "The conductivity is a mean over directions, for the perfect lattice as it is at 0 K, whether or not that survives to this temperature.", "The force constants were fitted to the forces in 128 randomly displaced supercells, with Born charges found by perturbation theory with r²SCAN.", "The strongest bonds set the cubic forces' share, which says little of a loosely held atom.", "The carriers' medians are weighted by the heat that each mode carries, and that of the free path needn't be the product of the other two. These medians follow whichever modes still carry the heat, so more scattering can raise them.", "Branches are counted from the lowest at each wavevector.", "The phonons' mesh has 3,757 wavevectors, and a listed mode's share of the heat is that of all its equivalent wavevectors together. The modes nearest Γ also stand for the longer waves that the mesh misses, so their shares, and those of the lowest frequencies, depend on the mesh.", "The grains' walls are taken to scatter every phonon.", "Wavevectors q are in the reciprocal axes of the conventional cell."], "structure": {"cell": {"a": 3.885, "c": 5.493}, "sites": [["Ge", "1a", 0, 0, 0], ["Si", "1c", 0.5, 0.5, 0.5], ["Si", "2g", 0, 0.5, 0.2549]], "relaxed_in": "r²SCAN", "starting_structure": "an ordered model of a disordered alloy, made by putting other elements into a structure from the Materials Project or the Crystallography Open Database and relaxing it with the learned potential PET-OMat"}, "values": {"conductivity_W_per_m_K": 38, "conductivity_by_axis_W_per_m_K": {"a": 41, "b": 41, "c": 31}, "isotopically_pure_conductivity_W_per_m_K": 40, "conductivity_in_100_nm_grains_W_per_m_K": 14, "lattice_thermal_diffusivity_mm2_per_s": 20, "isochoric_heat_capacity_MJ_per_m3_K": 1.9, "heat_carriers": {"median_free_path_nm": 440, "median_speed_km_per_s": 3.9, "median_lifetime_ps": 88, "percent_of_heat_capacity_that_carries_half_the_heat": 0.6}, "frequency_below_which_heat_is_carried_cm-1": {"50%": 64, "90%": 167}, "percent_of_heat_by_frequency_cm-1": {"0 to 20": 4, "20 to 40": 17, "40 to 60": 25, "60 to 80": 14, "80 to 100": 8, "100 to 120": 7, "120 to 140": 6, "140 to 160": 6, "160 to 180": 4, "180 to 200": 3, "over 200": 5}, "percent_of_heat_by_branch": {"1": 37, "2": 25, "3": 21, "4": 9, "5": 6, "6": 1, "7 to 12": 1}, "modes_that_carry_the_most_heat": [{"branch": 1, "at": "q = (1/17, 0, 0)", "equivalent_wavevectors": 4, "frequency_cm-1": 19, "speed_km_per_s": 3.8, "lifetime_ps": 1100, "percent_of_heat": 4.3}, {"branch": 3, "at": "q = (1/17, 0, 0)", "equivalent_wavevectors": 4, "frequency_cm-1": 39, "speed_km_per_s": 7.4, "lifetime_ps": 230, "percent_of_heat": 3.5}, {"branch": 3, "at": "q = (1/17, 0, 1/13)", "equivalent_wavevectors": 8, "frequency_cm-1": 54, "speed_km_per_s": 7.6, "lifetime_ps": 130, "percent_of_heat": 3.3}, {"branch": 1, "at": "q = (1/17, 0, 1/13)", "equivalent_wavevectors": 8, "frequency_cm-1": 28, "speed_km_per_s": 3.9, "lifetime_ps": 400, "percent_of_heat": 2.8}, {"branch": 3, "at": "q = (0, 0, 1/13)", "equivalent_wavevectors": 2, "frequency_cm-1": 33, "speed_km_per_s": 7.0, "lifetime_ps": 430, "percent_of_heat": 2.6}, {"branch": 1, "at": "q = (1/17, 1/17, 1/13)", "equivalent_wavevectors": 8, "frequency_cm-1": 33, "speed_km_per_s": 4.1, "lifetime_ps": 350, "percent_of_heat": 2.4}, {"branch": 1, "at": "q = (2/17, 1/17, 1/13)", "equivalent_wavevectors": 16, "frequency_cm-1": 51, "speed_km_per_s": 4.4, "lifetime_ps": 180, "percent_of_heat": 2.4}, {"branch": 3, "at": "q = (1/17, 1/17, 0)", "equivalent_wavevectors": 4, "frequency_cm-1": 50, "speed_km_per_s": 6.8, "lifetime_ps": 200, "percent_of_heat": 2.2}], "heat_capacity_weighted_anharmonic_linewidth_percent_of_frequency": 0.79, "cubic_forces_at_classical_thermal_displacements_percent_of_harmonic": 19, "four_phonon_percent_of_heat_carrying_phonons_scattering": 12, "tunnelling_percent_of_conductivity": 0}, "ground_state": {"method": "r²SCAN", "program": "dft", "energy_above_hull_meV_per_atom": 8, "magnetic_order": "none"}, "notes_on_the_results": {"notes": ["The conductivity would be 15% higher without four-phonon scattering, and 2% lower in the relaxation-time approximation.", "Our own correction for the longest sound waves, which phono3py's mesh samples poorly, gives 11% of the conductivity.", "A separate calculation of its harmonic spectrum, by frozen waves, found no imaginary mode at its own wavevectors.", "The remaining notes are on the crystal's structure and ground state.", "At its size, the gap in r²SCAN is typically 20 to 40% too narrow, by our tests, and can be under half the real one."]}, "run_times": {"this_property": ["Drawing of randomly displaced supercells: 2 s on 4 vCPUs (AMD EPYC).", "r²SCAN single point, 120 runs: from 7 s (16 atoms, 3×3×3 k-mesh) to 18 s (32 atoms, 12 k-points) on 4 vCPUs (AMD EPYC), summing to 22 min.", "r²SCAN single point, 12 runs: from 5 s (28 atoms, 18 k-points) to 12 s (32 atoms, 3×3×3 k-mesh) on 16 vCPUs (AMD EPYC), summing to 82 s.", "r²SCAN DFPT permittivity and Born charges with their ground state (4 atoms, 256 k-points, 1,372-point k-mesh for the density and further k-points of its own for the field's response): 26 s on 4 vCPUs (AMD EPYC).", "phono3py and FourPhonon, phonon Boltzmann transport with three-phonon scattering and randomly sampled four-phonon processes, after a fit of force constants to given forces (4 atoms, 3,757 three-phonon q-points): 2.0 min on 16 vCPUs (Intel Xeon).", "Together these used 2.4 vCPU-hours."]}}